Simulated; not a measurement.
{"formula": "Ca8Al3", "space_group": "P-1", "property": "surface energy and work function", "of": {"face": "(1 -1 0)", "termination": "Ca, with Ca at 0.44 Å and Ca2Al2 at 0.55 Å beneath it as cut"}, "method": {"name": "r²SCAN on a slab", "program": "dft", "known_error": "In our r²SCAN tests on four faces of Fe and Ni, work functions were 0.25 to 1.0 eV too low, and Fe's mean surface energy matched measurement; other magnets' are untested."}, "notes": ["The slab was started in the crystal's magnetic order, and no other was tried at the face.", "The surface stress is rough: in our test on one face of a metal, it went from 0.8 to 1.9 N/m with the mesh and the thickness.", "The cut breaks 17.4 Ca–Ca (3.53 to 4.03 Å) and 14.0 Ca–Al (3.14 to 3.64 Å) bonds per nm², for the two new faces together.", "The slab is bare and stoichiometric. A learned potential (PET-OMat) chose its cut and starting positions, from which r²SCAN relaxed it, with its middle held. A reconstruction may have been missed, and no other thickness was tried."], "caution": "The crystal's structure or ground state is in some doubt; see the notes after the results.", "structure": {"cell": {"a": 9.463, "b": 9.54, "c": 9.608, "alpha": 99.04, "beta": 100.94, "gamma": 119.75}, "sites": [["Ca", "2i", 0.033, 0.702, 0.1494], ["Ca", "2i", 0.0439, 0.7102, 0.7969], ["Ca", "2i", 0.1677, 0.122, 0.3901], ["Ca", "2i", 0.2018, 0.4974, 0.6107], ["Ca", "2i", 0.2742, 0.152, 0.8004], ["Ca", "2i", 0.3793, 0.4006, 0.149], ["Ca", "2i", 0.4206, 0.7687, 0.3937], ["Ca", "2i", 0.4622, 0.0612, 0.1707], ["Al", "1a", 0, 0, 0], ["Al", "1h", 0.5, 0.5, 0.5], ["Al", "2i", 0.1762, 0.8403, 0.5262], ["Al", "2i", 0.3267, 0.6623, 0.9998]], "relaxed_in": "r²SCAN", "starting_structure": "a calculated one from the Materials Project", "slab": {"atoms": 44, "thickness_A": 16.4, "surface_cell": {"a": 9.54, "b": 9.61, "gamma": 110.2}}}, "values": {"surface_energy_J_per_m2": 0.7, "work_function_eV": 3.12, "tensile_surface_stress_averaged_over_directions_N_per_m": 0.3, "outer_atoms_move_out_from_slab_middle_A": {"Ca": -0.16}}, "ground_state": {"method": "r²SCAN", "program": "dft", "energy_above_hull_meV_per_atom": 0, "magnetic_order": "ferromagnetic", "kind_of_order_is_decided_in_this_method": false}, "notes_on_the_results": {"notes": ["Another cut of this face gives 0.66 J/m², as the mean of its two sides.", "Another cut of this face gives 0.68 J/m², as the mean of its two sides.", "The remaining notes are on the crystal's structure and ground state.", "The magnetic order is undecided, since a rougher run with opposed spins, which are slight within the atomic spheres, ended near or below parallel spins and wasn't followed up. DFT often gives a metal weak moments that the real one lacks, so this one's may not be real."]}, "run_times": {"this_property": ["The learned potential PET-OMat, first guess at the structure, which DFT may not use (22 atoms): 7 s on 4 vCPUs (Intel Xeon).", "The learned potential PET-OMat, screening and relaxations of candidate slabs, 3 runs (at most 96 atoms): from 88 s (1 face) to 7.4 min (13 faces) on 16 vCPUs (AMD EPYC), summing to 11 min.", "r²SCAN relaxation in a fixed cell, 7 runs (spin-polarised, cell with vacuum): from 7.8 min (44 atoms, 16 k-points, 5 steps) to 24 min (88 atoms, 8 k-points, 6 steps) on 16 vCPUs (Intel Xeon), summing to 95 min.", "r²SCAN relaxation in a fixed cell (88 atoms, 8 k-points, spin-polarised, cell with vacuum, 6 steps): 19 min on 32 vCPUs (Intel Xeon).", "r²SCAN single point, 13 runs (spin-polarised): from 4.0 min (44 atoms, 162 k-points) to 35 min (88 atoms, 18 k-points, cell with vacuum) on 16 vCPUs, summing to 3.0 h.", "Together these used 87 vCPU-hours.", "These runs were for 8 cuts of its faces together."]}}